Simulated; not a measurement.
{"formula": "V2CrFe", "space_group": "P4/mmm", "property": "plasma frequency and Fermi velocity", "method": {"name": "r²SCAN", "program": "The DFT code and BoltzTraP2 26.3.1", "known_error": "In our tests on 28 metals, its plasma frequencies missed the measured ones by 13% in the median and were mostly too high, most of all in the magnets Fe and FeSn, at 1.7 and 2.6 times the measured."}, "notes": ["BoltzTraP2 interpolated the bands from 357 irreducible k-points. The sums over the Fermi surface are at 300 K, without spin–orbit coupling. The plasma frequency is Drude's, unscreened. All electrons are taken to have one mean free path λ, which isn't calculated. Correlations that make electrons heavier are left out.", "These are the figures of the magnetic order that is given, and can change much with that order.", "The remaining notes are on the crystal's structure and ground state.", "r²SCAN can give a metal moments that are too large, or that the real one lacks, and can choose the wrong order."], "values": {"plasma_frequency_eV": 4.74, "rms_fermi_velocity_1e5_m_per_s": 4.47, "resistivity_times_mean_free_path_1e-16_ohm_m2": 10.5, "lowest_plasma_frequency_eV": 4.68, "highest_plasma_frequency_eV": 4.86, "resistivity_times_mean_free_path_along_best_axis_1e-16_ohm_m2": 10.5, "resistivity_times_mean_free_path_along_worst_axis_1e-16_ohm_m2": 10.6, "spin_polarisation_of_current_percent": -10}, "structure": {"cell": {"a": 4.136, "c": 2.962}, "sites": [["V", "2e", 0, 0.5, 0.5], ["Cr", "1a", 0, 0, 0], ["Fe", "1c", 0.5, 0.5, 0]], "relaxed_in": "r²SCAN", "starting_structure": "a calculated one from the Open Quantum Materials Database"}, "ground_state": {"method": "r²SCAN", "program": "dft", "energy_above_hull_meV_per_atom": 0, "magnetic_order": "ferrimagnetic"}, "notes_on_the_results": {"notes": ["The plasma frequency is 4.68 eV in the ab plane and 4.86 along c, with a root mean square of 4.74.", "The resistivity times λ is 10.5 × 10⁻¹⁶ Ω m² in the ab plane and 10.6 along c, with a harmonic mean of 10.5.", "The mean plasma frequency is 3.18 eV for the majority spin and 3.51 eV for the minority spin, which add in squares. In these sums the two spins have 0.29 and 0.25 states per eV and atom, with root-mean-square velocities of 4.10 and 4.86 × 10⁵ m/s. With one relaxation time, the current's spin polarisation is 10%, in favour of the minority spin."]}, "run_times": {"this_property": ["r²SCAN single point with band energies, 3 runs (4 atoms, 4,312 k-points, spin-polarised): from 9 s (bands at 150 k-points) to 15 s (bands at 357 k-points) on 16 vCPUs (AMD EPYC), summing to 36 s.", "BoltzTraP2, band interpolation and Boltzmann transport, 2 runs (4 atoms, 13 bands): 9 s (357 irreducible k-points) and 10 s (150 irreducible k-points) on 4 vCPUs (AMD EPYC).", "Together these used 11 vCPU-minutes."]}}